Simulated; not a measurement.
{"formula": "Sr2TcO4", "space_group": "I4/mmm", "property": "magnetic ordering temperature, exchange couplings and magnons", "method": {"name": "r²SCAN linear response, with a classical Monte Carlo", "program": "The DFT code and UppASD 6.0.2", "known_error": "On insulators it came within a fifth of the measured ordering temperature for 10 of 16 in our first test, but within a quarter for only 3 of 11 in a second, where it gave 0.5 to 5 times the measured one."}, "notes": ["The spins are turned slightly, with all the electrons free to relax, and the energy is mapped on E = −Σ J e·e over pairs of unit vectors, so a positive J favours parallel spins.", "The response is on a k-mesh of 162 points, with 152 empty bands and a smearing of 0.05 eV.", "Moments on 4d and 5d elements, here Tc, often shrink when they're turned far, which this model leaves out. Of the insulators on which we first tested this response against measurement, only one had such spins.", "The Curie–Weiss temperature is much rougher than an ordering temperature, and can have the wrong sign where couplings compete.", "A coupling's neighbours are the number of such pairs that an atom of its first site has, on average.", "With the same couplings, quantum spins S would have mean-field and Curie–Weiss temperatures (S + 1)/S times as large as these classical ones.", "The remaining notes are on the crystal's structure and ground state.", "r²SCAN can choose the wrong magnetic order, or give one to a crystal that really has none."], "caution": "Some of these results are doubtful; see the notes after them.", "values": {"neel_temperature_K": 465, "mean_field_temperature_K": 1060, "curie_weiss_temperature_K": -995, "model_keeps_the_order": true, "magnon_bandwidth_meV": 216, "fastest_magnon_speed_km_per_s": 93, "mean_spins_with_what_they_induce_μB": {"Tc": 2.59}, "chief_couplings": [{"pair": "Tc–Tc", "distance_Å": 3.92, "neighbours": 4, "spins": "opposed", "J_meV": -65.5}, {"pair": "Tc–Tc", "distance_Å": 5.55, "neighbours": 4, "spins": "parallel", "J_meV": 0.9}, {"pair": "Tc–Tc", "distance_Å": 6.92, "neighbours": 4, "spins": "parallel", "J_meV": -0.15}, {"pair": "Tc–Tc", "distance_Å": 6.92, "neighbours": 4, "spins": "opposed", "J_meV": -0.08}, {"pair": "Tc–Tc", "distance_Å": 7.85, "neighbours": 4, "spins": "parallel", "J_meV": 1.3}]}, "structure": {"cell": {"a": 3.925, "c": 12.677}, "sites": [["Sr", "4e", 0, 0, 0.3538], ["Tc", "2a", 0, 0, 0], ["O", "4c", 0, 0.5, 0], ["O", "4e", 0, 0, 0.1619]], "relaxed_in": "r²SCAN", "starting_structure": "a calculated one from the Materials Project"}, "ground_state": {"method": "r²SCAN", "program": "dft", "energy_above_hull_meV_per_atom": 0, "magnetic_order": "antiferromagnetic"}, "notes_on_the_results": {"notes": ["In this calculation it is an insulator.", "All of one atom's couplings add up to: Tc +274 meV. In such a sum each counts as positive where it favours this order. The model fades them out between 7 and 14 Å, and each sum is of the faded ones, though the chief couplings are given whole. In the model, parallel spins lie 266 meV per spin above this order, with the structure held.", "In the model this order is stable against every small turn, so no spiral, canting or other order lies lower.", "In one direction its order has next to no stiffness, since its layers or chains are hardly coupled or since couplings cancel, and a lone layer or chain of such spins never quite orders. So the Monte Carlo's figure is only an estimate: the temperature at which the order spreads across the finite sample that was simulated, or across one of its layers. Whether and where the real crystal orders would depend on its anisotropy and on quantum fluctuations, which are left out.", "The magnons are from linear spin-wave theory without anisotropy. The long waves' speed in the slowest direction couldn't be settled.", "The remaining notes are on the crystal's structure and ground state.", "Without a U, the gap in r²SCAN of a compound with moments on an open d shell can be several times too narrow."]}, "run_times": {"this_property": ["r²SCAN single point (14 atoms, 96 k-points, spin-polarised, light settings): 16 s on 4 vCPUs (AMD EPYC).", "r²SCAN single point with exchange couplings (14 atoms, 162 k-points, spin-polarised): 2.5 min on 16 vCPUs (AMD EPYC).", "UppASD, classical Heisenberg Monte Carlo temperature scan with the model's ground state and spin waves (2 spins and 118 couplings per cell, supercells of some thousands of spins): 23 s on 16 vCPUs (Intel Xeon).", "Together these used 48 vCPU-minutes."]}}